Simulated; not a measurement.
{"formula": "MgGa2GeN4", "space_group": "I-42m", "property": "infrared spectrum", "method": {"name": "r²SCAN, from the harmonic vibrations at Γ and the Born charges", "program": "dft", "known_error": "In our tests of r²SCAN on 200 measured infrared and Raman lines of 41 crystals, half of the frequencies were within 1.6% and nine in ten within 7%, soft ones worst, but no intensity was compared with a measurement."}, "notes": ["By symmetry, the optical modes are 2A1 + 2B1, seen in Raman spectra alone; 4B2 + 6E, seen in both Raman and infrared spectra; and A2, seen in neither.", "Only a few kinds of bond are examined in naming a mode's motion, so it may also stretch others.", "The lines are at their harmonic, transverse frequencies. Stability away from Γ wasn't calculated. Intensities are areas, averaged over directions and for a mole of the formula as it's written. A relative one has the largest as 100, and is null where symmetry forbids the line. Brackets give the direction of the field that is absorbed. Only the main shares of the kinetic energy are given.", "The remaining notes are on the crystal's structure and ground state.", "The gap in r²SCAN is typically 20 to 30% too narrow, by our tests."], "values": {"infrared_active_lines": 10, "strongest_line_cm-1": 564, "its_intensity_km_per_mol": 3792, "total_intensity_km_per_mol": 7145, "highest_polar_longitudinal_frequency_cm-1": 787, "lines": [{"frequency_cm-1": 208, "symmetry": "B1", "relative_intensity": null, "raman_active": true, "kinetic_energy": "Ga 97%"}, {"frequency_cm-1": 222, "symmetry": "E (⊥ c)", "relative_intensity": 0, "raman_active": true, "kinetic_energy": "Ga 43%, Ge 38%"}, {"frequency_cm-1": 259, "symmetry": "E (⊥ c)", "relative_intensity": 0, "raman_active": true, "kinetic_energy": "Ga 86%"}, {"frequency_cm-1": 279, "symmetry": "B2 (∥ c)", "relative_intensity": 0, "raman_active": true, "kinetic_energy": "Mg 47%, Ge 43%"}, {"frequency_cm-1": 358, "symmetry": "E (⊥ c)", "relative_intensity": 0, "raman_active": true, "kinetic_energy": "Mg 55%, Ge 26%"}, {"frequency_cm-1": 375, "symmetry": "B2 (∥ c)", "relative_intensity": 0, "raman_active": true, "kinetic_energy": "Ga 46%, Mg 29%, Ge 21%"}, {"frequency_cm-1": 535, "symmetry": "B2 (∥ c)", "relative_intensity": 54, "raman_active": true, "kinetic_energy": "N 76%"}, {"frequency_cm-1": 553, "symmetry": "E (⊥ c)", "relative_intensity": 8, "raman_active": true, "kinetic_energy": "N 80%, Mg 18%"}, {"frequency_cm-1": 564, "symmetry": "E (⊥ c)", "relative_intensity": 100, "raman_active": true, "kinetic_energy": "N 85%", "motion": "stretches Ga–N"}, {"frequency_cm-1": 582, "symmetry": "A1", "relative_intensity": null, "raman_active": true, "kinetic_energy": "N 100%"}, {"frequency_cm-1": 619, "symmetry": "A2", "relative_intensity": null, "raman_active": false, "kinetic_energy": "N 100%", "motion": "stretches Ga–N"}, {"frequency_cm-1": 660, "symmetry": "B1", "relative_intensity": null, "raman_active": true, "kinetic_energy": "N 97%", "motion": "stretches Ga–N"}, {"frequency_cm-1": 683, "symmetry": "E (⊥ c)", "relative_intensity": 14, "raman_active": true, "kinetic_energy": "N 93%", "motion": "stretches Ge–N"}, {"frequency_cm-1": 708, "symmetry": "B2 (∥ c)", "relative_intensity": 11, "raman_active": true, "kinetic_energy": "N 93%", "motion": "stretches Ge–N"}, {"frequency_cm-1": 728, "symmetry": "A1", "relative_intensity": null, "raman_active": true, "kinetic_energy": "N 100%", "motion": "stretches Ge–N"}]}, "structure": {"cell": {"a": 4.574, "c": 8.815}, "sites": [["Mg", "2a", 0, 0, 0], ["Ga", "4d", 0, 0.5, 0.25], ["Ge", "2b", 0, 0, 0.5], ["N", "8i", 0.2319, 0.2319, 0.3742]], "relaxed_in": "r²SCAN", "starting_structure": "a calculated one from the Alexandria database"}, "ground_state": {"method": "r²SCAN", "program": "dft", "energy_above_hull_meV_per_atom": 24, "magnetic_order": "none"}, "notes_on_the_results": {"notes": ["The Born charges, as means over directions and each element's atoms, are 1.93 for Mg, 2.67 for Ga, 3.08 for Ge and −2.59 for N."]}, "run_times": {"this_property": ["r²SCAN DFPT Γ-point phonons, permittivity and Born charges with their ground state (8 atoms, 147 k-points, further k-points of its own for the field's response): 18 s on 16 vCPUs (AMD EPYC)."]}}